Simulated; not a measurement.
{"formula": "Mn2NbAl", "space_group": "P4/mmm", "property": "plasma frequency and Fermi velocity", "method": {"name": "r²SCAN", "program": "The DFT code and BoltzTraP2 26.3.1", "known_error": "In our tests on 28 metals, its plasma frequencies missed the measured ones by 13% in the median and were mostly too high, most of all in the magnets Fe and FeSn, at 1.7 and 2.6 times the measured."}, "notes": ["BoltzTraP2 interpolated the bands from 308 irreducible k-points. The sums over the Fermi surface are at 300 K, without spin–orbit coupling. The plasma frequency is Drude's, unscreened. All electrons are taken to have one mean free path λ, which isn't calculated. Correlations that make electrons heavier are left out.", "These are the figures of the magnetic order that is given, and can change much with that order.", "The remaining notes are on the crystal's structure and ground state.", "r²SCAN can give a metal moments that are too large, or that the real one lacks, and can choose the wrong order.", "r²SCAN's large moments on Mn made several metals' volumes over 5% too large in our tests."], "structure": {"cell": {"a": 4.299, "c": 3.212}, "sites": [["Mn", "2e", 0, 0.5, 0.5], ["Nb", "1a", 0, 0, 0], ["Al", "1c", 0.5, 0.5, 0]], "relaxed_in": "r²SCAN", "starting_structure": "a calculated one from the Open Quantum Materials Database"}, "values": {"plasma_frequency_eV": 4.24, "rms_fermi_velocity_1e5_m_per_s": 4.33, "resistivity_times_mean_free_path_1e-16_ohm_m2": 12.8, "lowest_plasma_frequency_eV": 3.77, "highest_plasma_frequency_eV": 5.04, "resistivity_times_mean_free_path_along_best_axis_1e-16_ohm_m2": 9.58, "resistivity_times_mean_free_path_along_worst_axis_1e-16_ohm_m2": 15.4, "spin_polarisation_of_current_percent": 42}, "ground_state": {"method": "r²SCAN", "program": "dft", "energy_above_hull_meV_per_atom": 58, "magnetic_order": "ferrimagnetic"}, "notes_on_the_results": {"notes": ["The plasma frequency is 3.77 eV in the ab plane and 5.04 along c, with a root mean square of 4.24.", "The resistivity times λ is 15.4 × 10⁻¹⁶ Ω m² in the ab plane and 9.58 along c, with a harmonic mean of 12.8.", "The mean plasma frequency is 3.57 eV for the majority spin and 2.28 eV for the minority spin, which add in squares. In these sums the two spins have 0.31 and 0.23 states per eV and atom, with root-mean-square velocities of 4.84 and 3.55 × 10⁵ m/s. With one relaxation time, the current's spin polarisation is 42%, in favour of the majority spin.", "The remaining notes are on the crystal's structure and ground state.", "The crystal lies 58 meV per atom above another structure of this formula, one from the Materials Project in space group Fm-3m."]}, "run_times": {"this_property": ["r²SCAN single point with band energies, 3 runs (4 atoms, 3,388 k-points, spin-polarised): from 7 s (bands at 308 k-points) to 9 s (bands at 135 k-points) on 16 vCPUs (AMD EPYC), summing to 24 s.", "BoltzTraP2, band interpolation and Boltzmann transport, 2 runs (4 atoms): 7 s (9 bands, 135 irreducible k-points) and 8 s (10 bands, 308 irreducible k-points) on 4 vCPUs (AMD EPYC).", "Together these used 7.4 vCPU-minutes."]}}